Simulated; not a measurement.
{"subject": "A step of wet etching: the Si–Si bond of SiF₃–SiH₂BH₃⁻, attacked in water by F⁻, with 3 further water molecules", "context": "The cluster is a free molecule that stands for one site of boron-doped silicon, with no lattice to hold it. The etchant is met in ammonium fluoride and buffered HF. Clusters and etchants are crossed systematically, so this needn't be a workable etch, and one step's rate isn't a film's etch rate.", "cluster_smiles": "[BH3-][SiH2:2][Si:1](F)(F)F", "etchant_smiles": "[F-:3]", "numbered_atoms": "1 is the centre, 2 leaves it, and 3 or an atom like it attacks. Protons on N, O, S and halogens are free to move, so the names are of the starting forms.", "total_charge": -2, "method": {"search": "A learned potential (OrbMol-v2), with a correction for the solvent that we fitted to DFT, searched at random for the complexes, intermediates and saddles, with protons passing directly or by way of the other molecules. It kept only paths on which the named etchant breaks the named bond, though a water may bind the centre too, and which leave the cluster's other bonds whole. So an attack by another of the molecules, on another bond or on a capping group may be faster. Most of that search ran on a quicker network that we taught to copy the potential, which then refined the lowest. All structures are closed shells, so no path by way of radicals, or of the solid's own electrons and holes, was searched.", "structures_and_vibrations": "B3LYP-D4 in PySCF, in a C-PCM continuum of water with SMD's radii (but at least 2 Å for metals), then converged the lowest candidates, followed each saddle downhill to both its ends by relaxations in short steps, and gave the vibrations, by differences of its forces. Its basis is def2-SVP on H to F, and def2-TZVP on heavier atoms without the main groups' f functions, with diffuse functions on N, chalcogens and halogens. Every structure, vibration and energy here is from DFT or beyond. ", "energies": "Final energies are single points by PySCF, in the def2-TZVPD basis with density fitting, in SMD's continuum of water at 25 °C, with SMD18's radii for Br and I and at least 2 Å for each metal. Elements past Kr have def2's scalar-relativistic core potentials, and there is no other relativity, no spin–orbit coupling and no counterpoise correction. The second continuum is C-PCM, with 1.2 times the van der Waals radii (1.32 Å for H, and at least 2.4 Å for metals) and no surface tensions. The values in a vacuum are on the same structures. There most ions with two or more negative charges don't bind their last electrons, which only the basis holds in. CCSD(T) is a composite estimate of its basis limit in a vacuum, with ωB97M-V's solvation energy added: Hartree–Fock in quadruple zeta, MP2's correlation extrapolated from triple and quadruple zeta (both by PySCF), and Psi4's DLPNO-CCSD(T) less its local MP2 in triple zeta, with its normal cut-offs, but for a tight one on pairs and looser ones on triples. The bases are jun-cc-pV(n+d)Z for H, B to F and Al to Cl, cc-pwCVnZ for the d block, and aug-cc-pwCVnZ less its highest diffuse shell for the heavier p block, with core potentials from Cu on. The d block's outer cores and the heavier p block's d shells are correlated, and other cores are frozen. On 14 small reactions of ours, the local approximation was 0.014 eV (0.6% of their mean size) from canonical CCSD(T) on average, and at most 0.04 eV (3%), and bound every complex a little too weakly.", "charges_and_bond_orders": "Charges, Wiberg's bond orders (both in intrinsic atomic orbitals) and frontier levels are ωB97M-V's in SMD. Atoms are numbered by their lines in that point's own structure, and angles are in degrees.", "free_energies": "A free energy adds to each method's energy the zero-point and thermal terms of a rigid rotor and harmonic oscillator, with Grimme's free-rotor entropy for soft modes, at 1 mol/L. Each state is the lowest arrangement that was found for it, with no symmetry number or entropy of conformers, so values are for one bond. Changes of conformer and of hydrogen bonds, the moves of protons away from an intermediate's centre or within the reactants' and products' complexes, and a metal's uptake of water are all taken to be fast.", "barriers_and_rates": "The barrier is the largest rise in free energy along the path, from the separate reactants, their complex, or any intermediate that is reached before that rise's top. B3LYP-D4, with estimated thermal terms, judges which minima off the path are so reached. But where such a minimum seemed deep enough to raise the barrier, and its way in lay within about 30 kJ/mol of that top, ωB97M-V at 25 °C settles it for all methods. Every method's barrier is along the path that is lowest by ωB97M-V, which needn't be its own lowest. Rates are Eyring's, with no tunnelling or recrossing. The continuum is that of pure water at 25 °C at every temperature, which is a rough stand-in for a hot or concentrated bath, and its own entropy is counted in the energy. Bringing molecules together costs a gas's entropy here, so a barrier from the separate reactants probably grows too fast with temperature, by roughly 15 kJ/mol in 100 K, and these rates give no reliable activation energy."}, "known_errors": "These calculations missed their check against measurements, in every method. On 31 measured rates of molecules in water, ωB97M-V's barriers are 13 kJ/mol (17%) off on average, which is over a hundredfold in rate. It orders 49 of 53 clearly different pairs of molecules' rates rightly, but its differences are about as far off as the measured ones are large. Against 19 etch rates of Si, Ge and their compounds, each taken as one site's barrier, it's 27 kJ/mol (30%) off, and orders only 16 of 21 clear pairs rightly, so it doesn't predict selectivities. Its 22 activation energies are 30 kJ/mol (51%) too low on average. No molecule tested an oxidation, fluoride's attack on Si, or any bond of Si or Ge but Si–O, and nothing tested HfO₂, ZrO₂, a low-k film or any III–V compound but AlN. For Si–Si and Si–H bonds, ωB97M-V's barriers are 4 kJ/mol (5%) off on average against five etch rates of silicon, in baths with no oxidant. In our own tests, three new searches in place of the one, with an earlier and less thorough way of following them up, moved 102 barriers by 4 kJ/mol (6%) on average, 13 of them by over 10, and by at most 26. Converging and vibrating the structures again in a triple-zeta basis on every atom moved 21 smaller cases' barriers by 1.2 kJ/mol (1.4%) on average, and by at most 4. The forces leave out the grid's response. Adding it, on a finer grid, moved 34 structures' free energies by 0.3 kJ/mol on average (0.4% of a typical barrier), and by at most 3.", "separate_reactants": {"about": "The zero of every level is the cluster alone at 1 mol/L, and the etchant together with its waters at 1 mol/L, each in the continuum.", "cluster": {"centre": "Si3", "centre's_charge": 1.64, "centre's_neighbours": [{"atoms": "Si3–Si2", "group": "SiH₂(B), which leaves", "length_ang": 2.332, "bond_order": 0.93, "charge": 0.29}, {"atoms": "Si3–F4", "group": "F", "length_ang": 1.619, "bond_order": 0.63, "charge": -0.59, "hydrogen_bonds_accepted": 0, "angle_from_the_leaving_atom": 114}, {"atoms": "Si3–F5", "group": "F", "length_ang": 1.62, "bond_order": 0.63, "charge": -0.59, "hydrogen_bonds_accepted": 0, "angle_from_the_leaving_atom": 118}, {"atoms": "Si3–F6", "group": "F", "length_ang": 1.619, "bond_order": 0.63, "charge": -0.59, "hydrogen_bonds_accepted": 0, "angle_from_the_leaving_atom": 114}], "highest_filled_eV": -9.076, "lowest_empty_eV": 0.891}, "etchant_with_its_waters": {"molecules": "F⁻ + 3 H₂O", "highest_filled_eV": -11.043, "imaginary_modes_counted_as_real_per_cm": ["44i"]}}, "mechanism": "associative: the centre takes a new group, and the bond breaks afterwards", "lowest_path_found": [{"point": "the reactants' complex", "molecules": "BSi₂H₅F₃⁻ + F⁻ + 3 H₂O", "free_energy_at_25_C_kJ_per_mol": {"ωB97M-V": 39.8, "PBE0-D3(BJ)": 39.7, "r²SCAN-D4": 36.1, "LC-ωPBE-D3(BJ)": 43.4, "CCSD(T)": 42.0, "ωB97M-V in C-PCM": 45.2}, "energy_without_thermal_terms_by_ωB97M-V_kJ_per_mol": -24.4, "centre": "Si3", "centre's_charge": 1.63, "centre's_neighbours": [{"atoms": "Si3–Si2", "group": "SiH₂(B), which leaves", "length_ang": 2.335, "bond_order": 0.93, "charge": 0.29}, {"atoms": "Si3–F4", "group": "F", "length_ang": 1.619, "bond_order": 0.63, "charge": -0.59, "hydrogen_bonds_accepted": 0, "angle_from_the_leaving_atom": 116}, {"atoms": "Si3–F5", "group": "F", "length_ang": 1.617, "bond_order": 0.63, "charge": -0.59, "hydrogen_bonds_accepted": 0, "angle_from_the_leaving_atom": 115}, {"atoms": "Si3–F6", "group": "F", "length_ang": 1.619, "bond_order": 0.62, "charge": -0.58, "hydrogen_bonds_accepted": 0, "angle_from_the_leaving_atom": 116}]}, {"point": "held point 1", "what": "No lower saddle was found for this part, in which Si3–F7 forms. In its place this is the structure relaxed with Si3–F7 held apart, from which DFT falls to the bonded side when it's let go.", "force_left_on_that_bond_eV_per_ang": 0.01, "free_energy_at_25_C_kJ_per_mol": {"ωB97M-V": 39.3, "PBE0-D3(BJ)": 40.8, "r²SCAN-D4": 35.3, "LC-ωPBE-D3(BJ)": 42.3, "CCSD(T)": 41.6, "ωB97M-V in C-PCM": 47.1}, "energy_without_thermal_terms_by_ωB97M-V_kJ_per_mol": -22.3, "note": "By ωB97M-V, with the thermal terms, it lies under a neighbouring minimum, and so is no barrier from that side.", "centre": "Si3", "centre's_charge": 1.62, "centre's_neighbours": [{"atoms": "Si3–Si2", "group": "SiH₂(B), which leaves", "length_ang": 2.334, "bond_order": 0.93, "charge": 0.29}, {"atoms": "Si3–F4", "group": "F", "length_ang": 1.618, "bond_order": 0.63, "charge": -0.58, "hydrogen_bonds_accepted": 0, "angle_from_the_leaving_atom": 121}, {"atoms": "Si3–F5", "group": "F", "length_ang": 1.616, "bond_order": 0.63, "charge": -0.59, "hydrogen_bonds_accepted": 0, "angle_from_the_leaving_atom": 116}, {"atoms": "Si3–F6", "group": "F", "length_ang": 1.626, "bond_order": 0.62, "charge": -0.59, "hydrogen_bonds_accepted": 0, "angle_from_the_leaving_atom": 110}, {"atoms": "Si3–F7", "group": "F", "length_ang": 3.28, "bond_order": 0, "charge": -0.69, "hydrogen_bonds_accepted": 3, "angle_from_the_leaving_atom": 84}]}, {"point": "intermediate 1", "what": "an adduct", "molecules": "BSi₂H₅F₄²⁻ + 3 H₂O", "free_energy_at_25_C_kJ_per_mol": {"ωB97M-V": 15.3, "PBE0-D3(BJ)": 19.3, "r²SCAN-D4": 12.8, "LC-ωPBE-D3(BJ)": 21.6, "CCSD(T)": 18.6, "ωB97M-V in C-PCM": 15.0}, "energy_without_thermal_terms_by_ωB97M-V_kJ_per_mol": -62.1, "centre": "Si3", "centre's_charge": 1.63, "centre's_neighbours": [{"atoms": "Si3–Si2", "group": "SiH₂(B), which leaves", "length_ang": 2.347, "bond_order": 0.91, "charge": 0.23}, {"atoms": "Si3–F4", "group": "F", "length_ang": 1.653, "bond_order": 0.59, "charge": -0.61, "hydrogen_bonds_accepted": 0, "angle_from_the_leaving_atom": 127}, {"atoms": "Si3–F5", "group": "F", "length_ang": 1.67, "bond_order": 0.56, "charge": -0.59, "hydrogen_bonds_accepted": 1, "angle_from_the_leaving_atom": 123}, {"atoms": "Si3–F6", "group": "F", "length_ang": 1.725, "bond_order": 0.49, "charge": -0.66, "hydrogen_bonds_accepted": 0, "angle_from_the_leaving_atom": 93}, {"atoms": "Si3–F7", "group": "F", "length_ang": 1.766, "bond_order": 0.45, "charge": -0.64, "hydrogen_bonds_accepted": 1, "angle_from_the_leaving_atom": 92}]}, {"point": "saddle 1", "what": "Between the two ends of its descents, Si3–O10 forms, Si3–Si2 breaks and H20 moves from O10 to Si2.", "unstable_mode_per_cm": "1492i", "that_mode_mostly_changes": ["Si2–H20", "O10–H20"], "free_energy_at_25_C_kJ_per_mol": {"ωB97M-V": 131.5, "PBE0-D3(BJ)": 130.3, "r²SCAN-D4": 107.7, "LC-ωPBE-D3(BJ)": 139.1, "CCSD(T)": 140.1, "ωB97M-V in C-PCM": 129.5}, "energy_without_thermal_terms_by_ωB97M-V_kJ_per_mol": 60.7, "centre": "Si3", "centre's_charge": 1.85, "centre's_neighbours": [{"atoms": "Si3–Si2", "group": "SiH₂(B), which leaves", "length_ang": 2.715, "bond_order": 0.41, "charge": 0.15}, {"atoms": "Si3–F4", "group": "F", "length_ang": 1.719, "bond_order": 0.48, "charge": -0.62, "hydrogen_bonds_accepted": 1, "angle_from_the_leaving_atom": 87}, {"atoms": "Si3–F5", "group": "F", "length_ang": 1.672, "bond_order": 0.54, "charge": -0.63, "hydrogen_bonds_accepted": 0, "angle_from_the_leaving_atom": 176}, {"atoms": "Si3–F6", "group": "F", "length_ang": 1.678, "bond_order": 0.54, "charge": -0.63, "hydrogen_bonds_accepted": 0, "angle_from_the_leaving_atom": 89}, {"atoms": "Si3–F7", "group": "F", "length_ang": 1.688, "bond_order": 0.51, "charge": -0.64, "hydrogen_bonds_accepted": 0, "angle_from_the_leaving_atom": 90}, {"atoms": "Si3–O10", "group": "OH₂", "length_ang": 1.855, "bond_order": 0.43, "charge": -0.83, "hydrogen_bonds_accepted": 0, "angle_from_the_leaving_atom": 82}], "other_changing_bonds": [{"atoms": "Si2–H20", "length_ang": 1.873, "bond_order": 0.35}, {"atoms": "O10–H20", "length_ang": 1.216, "bond_order": 0.38}]}, {"point": "the products' complex", "molecules": "SiHOF₄⁻ + BSiH₆⁻ + 2 H₂O", "free_energy_at_25_C_kJ_per_mol": {"ωB97M-V": -108.2, "PBE0-D3(BJ)": -87.2, "r²SCAN-D4": -108.1, "LC-ωPBE-D3(BJ)": -91.4, "CCSD(T)": -106.7, "ωB97M-V in C-PCM": -111.4}, "energy_without_thermal_terms_by_ωB97M-V_kJ_per_mol": -180.8, "centre": "Si3", "centre's_charge": 2.04, "centre's_neighbours": [{"atoms": "Si3–Si2", "group": "SiH₃(B), which leaves", "length_ang": 5.41, "bond_order": 0, "charge": 0.5}, {"atoms": "Si3–F4", "group": "F", "length_ang": 1.641, "bond_order": 0.58, "charge": -0.61, "hydrogen_bonds_accepted": 0}, {"atoms": "Si3–F5", "group": "F", "length_ang": 1.69, "bond_order": 0.52, "charge": -0.65, "hydrogen_bonds_accepted": 0}, {"atoms": "Si3–F6", "group": "F", "length_ang": 1.641, "bond_order": 0.58, "charge": -0.61, "hydrogen_bonds_accepted": 0}, {"atoms": "Si3–F7", "group": "F", "length_ang": 1.723, "bond_order": 0.48, "charge": -0.63, "hydrogen_bonds_accepted": 1}, {"atoms": "Si3–O9", "group": "OH", "length_ang": 1.645, "bond_order": 0.75, "charge": -0.94, "hydrogen_bonds_accepted": 0}]}], "barrier": {"at_25_C_kJ_per_mol": {"ωB97M-V": 131.5, "PBE0-D3(BJ)": 130.3, "r²SCAN-D4": 107.7, "LC-ωPBE-D3(BJ)": 139.1, "CCSD(T)": 140.1, "ωB97M-V in C-PCM": 129.5}, "range_over_the_methods_kJ_per_mol": 32.4, "that_range_as_percent_of_ωB97M-V's_barrier": 25, "by_ωB97M-V_it_runs": "from the separate reactants to saddle 1", "its_parts_by_ωB97M-V_kJ_per_mol": {"energy_in_a_vacuum": 315.3, "the_continuum": -254.6, "zero_point_energy": 4.9, "thermal_enthalpy": -7.4, "minus_T_times_entropy": 73.4}, "the_same_rise_by_the_structures'_B3LYP-D4_kJ_per_mol": 160.3}, "rates": [{"celsius": 25, "barrier_by_ωB97M-V_kJ_per_mol": 131.5, "log10_of_the_rate_per_second_with_1_mol_per_L_of_etchant": {"ωB97M-V": -10.2, "PBE0-D3(BJ)": -10.0, "r²SCAN-D4": -6.1, "LC-ωPBE-D3(BJ)": -11.6, "CCSD(T)": -11.8, "ωB97M-V in C-PCM": -9.9}, "log10_of_the_dilute_rate_constant_from_the_separate_reactants_by_ωB97M-V_L_per_mol_s": -10.2}, {"celsius": 80, "barrier_by_ωB97M-V_kJ_per_mol": 144.1, "log10_of_the_rate_per_second_with_1_mol_per_L_of_etchant": {"ωB97M-V": -8.5, "PBE0-D3(BJ)": -8.3, "r²SCAN-D4": -4.9, "LC-ωPBE-D3(BJ)": -9.6, "CCSD(T)": -9.7, "ωB97M-V in C-PCM": -8.1}}], "another_path": {"mechanism": "associative: the centre takes a new group, and the bond breaks afterwards", "points": ["the reactants' complex", "held point 1", "intermediate 1", {"point": "saddle 2", "what": "Between the two ends of its descents, H18 moves from O9 to Si2.", "unstable_mode_per_cm": "1071i", "that_mode_mostly_changes": ["O9–H18", "Si2–H18"], "free_energy_at_25_C_kJ_per_mol": {"ωB97M-V": 145.5, "PBE0-D3(BJ)": 140.4, "r²SCAN-D4": 120.3, "LC-ωPBE-D3(BJ)": 144.2, "CCSD(T)": 152.7, "ωB97M-V in C-PCM": 143.9}, "energy_without_thermal_terms_by_ωB97M-V_kJ_per_mol": 80.9, "centre": "Si3", "centre's_charge": 1.67, "centre's_neighbours": [{"atoms": "Si3–Si2", "group": "SiH₂(B), which leaves", "length_ang": 2.35, "bond_order": 0.88, "charge": 0.41}, {"atoms": "Si3–F4", "group": "F", "length_ang": 1.649, "bond_order": 0.59, "charge": -0.61, "hydrogen_bonds_accepted": 0, "angle_from_the_leaving_atom": 121}, {"atoms": "Si3–F5", "group": "F", "length_ang": 1.738, "bond_order": 0.47, "charge": -0.64, "hydrogen_bonds_accepted": 1, "angle_from_the_leaving_atom": 92}, {"atoms": "Si3–F6", "group": "F", "length_ang": 1.715, "bond_order": 0.49, "charge": -0.65, "hydrogen_bonds_accepted": 0, "angle_from_the_leaving_atom": 91}, {"atoms": "Si3–F7", "group": "F", "length_ang": 1.654, "bond_order": 0.58, "charge": -0.6, "hydrogen_bonds_accepted": 1, "angle_from_the_leaving_atom": 128}], "other_changing_bonds": [{"atoms": "Si2–H18", "length_ang": 1.807, "bond_order": 0.26}, {"atoms": "O9–H18", "length_ang": 1.518, "bond_order": 0.19}]}, {"point": "intermediate 2", "what": "an adduct", "molecules": "BSi₂H₆F₄⁻ + OH⁻ + 2 H₂O", "free_energy_at_25_C_kJ_per_mol": {"ωB97M-V": 104.2, "PBE0-D3(BJ)": 115.1, "r²SCAN-D4": 96.4, "LC-ωPBE-D3(BJ)": 112.4, "CCSD(T)": 109.9, "ωB97M-V in C-PCM": 110.2}, "energy_without_thermal_terms_by_ωB97M-V_kJ_per_mol": 42.5, "centre": "Si3", "centre's_charge": 1.71, "centre's_neighbours": [{"atoms": "Si3–Si2", "group": "SiH₃(B), which leaves", "length_ang": 2.345, "bond_order": 0.85, "charge": 0.51}, {"atoms": "Si3–F4", "group": "F", "length_ang": 1.7, "bond_order": 0.51, "charge": -0.65, "hydrogen_bonds_accepted": 0, "angle_from_the_leaving_atom": 92}, {"atoms": "Si3–F5", "group": "F", "length_ang": 1.643, "bond_order": 0.59, "charge": -0.59, "hydrogen_bonds_accepted": 0, "angle_from_the_leaving_atom": 126}, {"atoms": "Si3–F6", "group": "F", "length_ang": 1.733, "bond_order": 0.47, "charge": -0.63, "hydrogen_bonds_accepted": 1, "angle_from_the_leaving_atom": 87}, {"atoms": "Si3–F7", "group": "F", "length_ang": 1.641, "bond_order": 0.6, "charge": -0.6, "hydrogen_bonds_accepted": 0, "angle_from_the_leaving_atom": 122}]}, {"point": "saddle 3", "what": "Between the two ends of its descents, Si3–O9 forms and Si3–Si2 breaks.", "unstable_mode_per_cm": "67i", "that_mode_mostly_changes": ["Si2–Si3"], "free_energy_at_25_C_kJ_per_mol": {"ωB97M-V": 107.5, "PBE0-D3(BJ)": 117.5, "r²SCAN-D4": 95.9, "LC-ωPBE-D3(BJ)": 120.9, "CCSD(T)": 117.3, "ωB97M-V in C-PCM": 116.6}, "energy_without_thermal_terms_by_ωB97M-V_kJ_per_mol": 49.3, "centre": "Si3", "centre's_charge": 1.97, "centre's_neighbours": [{"atoms": "Si3–Si2", "group": "SiH₃(B), which leaves", "length_ang": 2.648, "bond_order": 0.23, "charge": 0.71}, {"atoms": "Si3–F4", "group": "F", "length_ang": 1.631, "bond_order": 0.6, "charge": -0.58, "hydrogen_bonds_accepted": 1, "angle_from_the_leaving_atom": 124}, {"atoms": "Si3–F5", "group": "F", "length_ang": 1.624, "bond_order": 0.6, "charge": -0.57, "hydrogen_bonds_accepted": 1, "angle_from_the_leaving_atom": 130}, {"atoms": "Si3–F6", "group": "F", "length_ang": 1.641, "bond_order": 0.57, "charge": -0.6, "hydrogen_bonds_accepted": 0, "angle_from_the_leaving_atom": 83}, {"atoms": "Si3–F7", "group": "F", "length_ang": 1.643, "bond_order": 0.56, "charge": -0.6, "hydrogen_bonds_accepted": 0, "angle_from_the_leaving_atom": 80}]}, "the products' complex"], "barrier_at_25_C_kJ_per_mol": {"ωB97M-V": 145.5, "PBE0-D3(BJ)": 140.4, "r²SCAN-D4": 120.3, "LC-ωPBE-D3(BJ)": 144.2, "CCSD(T)": 152.7, "ωB97M-V in C-PCM": 143.9}}, "other_minima": [{"point": "intermediate 3", "what": "an adduct", "molecules": "BSi₂H₆OF₃²⁻ + HF + 2 H₂O", "free_energy_at_25_C_kJ_per_mol": {"ωB97M-V": 37.9, "PBE0-D3(BJ)": 36.7, "r²SCAN-D4": 30.5, "LC-ωPBE-D3(BJ)": 38.2, "CCSD(T)": 43.9, "ωB97M-V in C-PCM": 34.1}, "energy_without_thermal_terms_by_ωB97M-V_kJ_per_mol": -37.4, "centre": "Si3", "centre's_charge": 1.6, "centre's_neighbours": [{"atoms": "Si3–Si2", "group": "SiH₂(B), which leaves", "length_ang": 2.345, "bond_order": 0.9, "charge": 0.23}, {"atoms": "Si3–F4", "group": "F", "length_ang": 1.765, "bond_order": 0.43, "charge": -0.64, "hydrogen_bonds_accepted": 1, "angle_from_the_leaving_atom": 91}, {"atoms": "Si3–F5", "group": "F", "length_ang": 1.66, "bond_order": 0.58, "charge": -0.61, "hydrogen_bonds_accepted": 0, "angle_from_the_leaving_atom": 125}, {"atoms": "Si3–F6", "group": "F", "length_ang": 1.747, "bond_order": 0.47, "charge": -0.67, "hydrogen_bonds_accepted": 0, "angle_from_the_leaving_atom": 94}, {"atoms": "Si3–O10", "group": "OH", "length_ang": 1.705, "bond_order": 0.66, "charge": -0.88, "hydrogen_bonds_accepted": 1, "angle_from_the_leaving_atom": 122}]}], "net_reaction": {"about": "That bond's reaction with the neutral reagent, between separate molecules in the continuum with no explicit water, each at 1 mol/L but for water, which is pure. Against eight measured equilibria, ωB97M-V's net reactions are 28 kJ/mol (109%) too favourable for the four in which HF replaces a borate's OH, and 6 (47%) off on average for the rest. Against the NBS tables (Wagman et al., J. Phys. Chem. Ref. Data 11, Suppl. 2, 1982), ωB97M-V in SMD hydrates a lone HF 14 kJ/mol (43%) too weakly, and a water 4 kJ/mol (16%) too strongly, which by itself makes the side with HF too high.", "smiles": "F + [BH3-][SiH2][Si](F)(F)F >> F[Si](F)(F)F + [BH3-][SiH3]", "free_energy_at_25_C_kJ_per_mol": {"ωB97M-V": -105.6, "PBE0-D3(BJ)": -89.4, "r²SCAN-D4": -109.7, "LC-ωPBE-D3(BJ)": -93.1, "CCSD(T)": -110.7, "ωB97M-V in C-PCM": -105.6}, "energy_without_thermal_terms_by_ωB97M-V_kJ_per_mol": -96.4}, "other_saddles_or_held_points": {"about": "These are the structures' own B3LYP-D4 energies, with no thermal terms, above the reactants' complex. None is on the paths above.", "list": [{"between": ["the reactants' complex", "an adduct"], "is_a_saddle": true, "energy_kJ_per_mol": 11.0, "changing_bonds_ang": ["Si–O 2.91"]}, {"between": ["the reactants' complex", "intermediate 3"], "is_a_saddle": true, "energy_kJ_per_mol": 23.3, "changing_bonds_ang": ["Si–O 1.88", "F–H 1.33", "O–H 1.07", "O–H 1.20", "O–H 1.22"]}, {"between": ["an adduct", "an adduct"], "is_a_saddle": true, "energy_kJ_per_mol": 52.9, "changing_bonds_ang": ["Si–F 2.56"]}, {"between": ["an adduct", "an adduct"], "is_a_saddle": true, "energy_kJ_per_mol": 56.7, "changing_bonds_ang": ["O–H 1.27", "O–H 1.05", "O–H 1.16", "O–H 1.46"]}, {"between": ["intermediate 1", "an adduct"], "is_a_saddle": true, "energy_kJ_per_mol": 57.6, "changing_bonds_ang": ["Si–O 1.82", "O–H 1.26", "O–H 1.06", "O–H 1.17", "O–H 1.46"]}, {"between": ["intermediate 3", "a side reaction's product"], "is_a_saddle": true, "energy_kJ_per_mol": 73.0, "changing_bonds_ang": ["B–H 1.49", "F–H 1.31"]}, {"between": ["an adduct", "a side reaction's product"], "is_a_saddle": true, "energy_kJ_per_mol": 83.3, "changing_bonds_ang": ["B–H 1.51", "O–H 1.61"]}, {"between": ["intermediate 2", "an adduct"], "is_a_saddle": true, "energy_kJ_per_mol": 85.4, "changing_bonds_ang": ["Si–O 2.78", "O–H 1.51", "O–H 1.04"]}, {"between": ["intermediate 2", "a side reaction's product"], "is_a_saddle": true, "energy_kJ_per_mol": 85.5, "changing_bonds_ang": ["B–Si 2.38", "B–H 1.31", "Si–O 2.37", "Si–H 1.61", "O–H 1.38", "O–H 1.09"]}, {"between": ["intermediate 1", "a side reaction's product"], "is_a_saddle": true, "energy_kJ_per_mol": 87.8, "changing_bonds_ang": ["B–H 1.60", "O–H 1.45", "O–H 1.02", "O–H 1.56"]}, {"between": ["intermediate 1", "an intermediate with the bond broken and a new group on the centre"], "is_a_saddle": false, "energy_kJ_per_mol": 190.9, "changing_bonds_ang": ["Si–Si 3.82"]}]}, "starts_in_the_search": 22965, "doubts": ["With a charge of -2, the continuum's errors are likely to be much larger than usual."], "series": ["SiF₃ bound to a substituted Si, in which what changes is the group that leaves", "SiF₃–SiH₂BH₃⁻ with each etchant"], "structures_ang": {"the separate cluster": ["B 0.691 -1.728 -0.351", "Si -0.611 -0.224 -0.657", "Si -0.169 1.593 0.735", "F 1.333 2.183 0.599", "F -1.087 2.918 0.575", "F -0.286 1.270 2.318", "H 1.826 -1.302 -0.575", "H 0.404 -2.642 -1.129", "H 0.584 -2.096 0.821", "H -0.623 0.468 -1.987", "H -2.063 -0.440 -0.350"], "the reactants' complex": ["B -1.607 0.563 1.860", "Si -2.116 -0.987 0.683", "Si -0.311 -2.126 -0.266", "F -0.661 -3.527 -0.999", "F 0.850 -2.554 0.774", "F 0.498 -1.328 -1.418", "F 2.092 1.871 -0.983", "O -0.473 1.999 -1.427", "O 2.992 -0.023 -2.496", "O 1.720 0.723 1.341", "H -1.064 1.442 1.191", "H -0.833 0.145 2.722", "H -2.640 0.997 2.371", "H -2.931 -0.735 -0.550", "H -2.802 -2.148 1.338", "H 0.512 1.962 -1.281", "H -0.844 1.774 -0.557", "H 2.653 0.717 -1.916", "H 2.344 -0.731 -2.366", "H 0.766 0.800 1.518", "H 1.856 1.166 0.461"], "held point 1": ["B 1.012 -0.969 -2.717", "Si -0.494 0.028 -1.826", "Si 0.349 1.631 -0.353", "F -0.599 2.307 0.771", "F 1.690 1.228 0.454", "F 0.852 2.933 -1.186", "F -0.335 -0.628 1.925", "O -2.866 -0.264 1.571", "O 0.460 1.159 3.613", "O 1.240 -2.306 0.737", "H 1.664 -1.580 -1.866", "H 0.523 -1.757 -3.530", "H 1.734 -0.144 -3.281", "H -1.491 -0.726 -1.008", "H -1.334 0.920 -2.692", "H -2.986 -0.244 0.611", "H -1.884 -0.411 1.691", "H 0.335 2.004 3.157", "H 0.162 0.474 2.948", "H 0.631 -1.641 1.165", "H 1.336 -2.011 -0.185"], "intermediate 1": ["B 1.036 -1.679 0.643", "Si 0.481 -1.552 -1.306", "Si 0.074 0.623 -2.088", "F -0.443 1.070 -3.593", "F 0.228 1.970 -1.114", "F 1.708 0.855 -2.591", "F -1.619 0.566 -1.591", "O -1.305 1.805 2.602", "O 1.279 1.560 1.475", "O -2.300 -0.249 0.924", "H 1.329 -2.852 0.900", "H 2.029 -0.963 0.827", "H 0.120 -1.314 1.388", "H 1.503 -2.121 -2.252", "H -0.758 -2.337 -1.640", "H -0.374 1.753 2.293", "H -1.758 1.133 2.047", "H 1.002 1.839 0.583", "H 1.420 0.597 1.376", "H -2.146 0.086 0.015", "H -1.507 -0.789 1.102"], "saddle 1": ["B 2.527 0.325 0.309", "Si 1.266 0.180 -1.291", "Si -1.430 0.443 -1.472", "F -1.539 -1.077 -0.677", "F -3.095 0.598 -1.456", "F -1.363 -0.321 -2.964", "F -1.221 1.959 -2.186", "O -1.700 -0.124 2.475", "O 0.012 -1.995 1.395", "O -1.198 1.277 0.168", "H 2.468 1.464 0.790", "H 3.689 0.074 -0.041", "H 2.196 -0.492 1.186", "H 1.263 -1.210 -1.870", "H 1.701 1.032 -2.455", "H -1.324 0.355 3.230", "H -1.051 -0.841 2.274", "H 0.841 -1.484 1.293", "H -0.488 -1.805 0.575", "H -0.129 0.893 -0.264", "H -1.426 0.750 0.981"], "the products' complex": ["B -1.283 -1.368 -1.350", "Si 0.516 -2.222 -1.638", "Si -0.064 0.922 2.727", "F -1.606 0.381 2.577", "F 0.219 -0.250 3.911", "F 0.191 2.099 3.842", "F -0.445 2.159 1.588", "O -0.912 1.888 -1.105", "O 1.169 0.335 1.809", "O 1.779 1.344 -0.695", "H -1.485 -0.541 -2.248", "H -1.293 -0.816 -0.248", "H -2.158 -2.241 -1.391", "H 0.664 -3.023 -2.903", "H 0.955 -3.193 -0.576", "H -0.925 1.993 -0.132", "H 1.693 -1.284 -1.721", "H -1.186 0.959 -1.255", "H 1.349 0.770 0.942", "H 1.955 0.502 -1.148", "H 0.867 1.586 -0.985"], "saddle 2": ["B -0.165 0.644 2.317", "Si -0.529 1.430 0.404", "Si -1.533 0.088 -1.244", "F -2.942 0.539 -1.972", "F -0.657 0.889 -2.514", "F -2.423 -0.762 -0.049", "F -0.991 -1.356 -1.839", "O 0.452 -2.929 0.179", "O 1.554 -0.540 0.277", "O 2.101 0.208 -2.207", "H -1.341 0.368 2.489", "H 0.537 -0.274 2.701", "H 0.185 1.704 2.814", "H 0.584 2.251 -0.142", "H -1.579 2.419 0.800", "H 0.912 -2.034 0.253", "H -0.215 -2.771 -0.507", "H 0.553 0.191 1.152", "H 2.338 -0.499 0.845", "H 1.935 -0.076 -1.255", "H 1.224 0.510 -2.502"], "intermediate 2": ["B -2.308 -1.584 -1.253", "Si -1.326 0.368 -0.220", "Si 0.326 1.793 -1.079", "F 0.195 1.125 -2.637", "F 1.946 1.517 -1.073", "F 0.448 2.459 0.516", "F -0.035 3.284 -1.661", "O 1.521 -1.397 2.203", "O 1.617 1.151 2.767", "O 1.409 -1.362 -0.372", "H -2.848 -1.560 -0.165", "H -1.641 -2.581 -1.447", "H -2.995 -1.188 -2.173", "H -1.043 -0.193 1.113", "H -2.646 1.040 -0.235", "H 1.591 0.155 2.547", "H 2.338 -1.831 2.487", "H -1.255 -0.763 -1.318", "H 1.229 1.592 1.991", "H 2.000 -0.647 -0.647", "H 1.477 -1.378 0.655"], "saddle 3": ["B 0.413 3.328 2.816", "Si -0.397 2.117 1.471", "Si 0.724 0.122 0.138", "F 1.306 0.254 -1.380", "F 1.027 -1.400 0.615", "F -0.813 -0.144 -0.372", "F 2.066 0.791 0.810", "O -0.601 -3.760 -0.253", "O -1.398 -3.013 -2.601", "O 0.514 -1.583 -3.600", "H -0.066 3.014 3.903", "H 0.024 4.442 2.465", "H 1.633 3.227 2.780", "H 0.149 2.114 0.043", "H -1.856 1.945 1.239", "H -0.932 -3.444 -1.172", "H -0.257 -2.123 -3.193", "H -0.027 0.586 1.646", "H -2.211 -2.491 -2.535", "H 0.777 -0.960 -2.906", "H -0.075 -3.020 0.086"], "intermediate 3": ["B 1.719 1.241 -0.811", "Si 0.518 0.200 -2.075", "Si -1.600 -0.254 -1.176", "F -0.980 -1.663 -0.313", "F -2.731 -1.251 -1.870", "F -2.367 1.108 -1.958", "F 0.574 -0.777 3.462", "O 0.926 -2.636 1.375", "O 0.003 0.975 1.931", "O -2.084 0.355 0.342", "H 2.797 1.506 -1.356", "H 1.939 0.544 0.190", "H 1.145 2.284 -0.480", "H 1.079 -1.132 -2.499", "H 0.288 0.891 -3.394", "H 0.264 -2.270 0.753", "H 0.856 -2.059 2.159", "H 0.321 -0.016 2.803", "H 0.720 1.047 1.260", "H -2.584 1.181 0.257", "H -0.803 0.726 1.400"]}, "run_times": ["search by a learned potential (OrbMol-v2) plus a model of solvation, 5 runs (10 to 21 atoms): 18 to 1,199 s each on 16 vCPUs (AMD EPYC, Intel Xeon).", "convergence of saddles, with the descents to their ends, by B3LYP-D4 in C-PCM water, in PySCF, 28 runs (21 atoms): 40 to 2,726 s each on 8 vCPUs (AMD EPYC, Intel Xeon).", "relaxation of the lowest candidates by B3LYP-D4 in C-PCM water, in PySCF, 11 runs (21 atoms): 43 to 1,554 s each on 8 vCPUs (AMD EPYC, Intel Xeon).", "vibrations by B3LYP-D4 in C-PCM water, in PySCF, 9 runs (21 atoms): 456 to 879 s each on 16 vCPUs (AMD EPYC, Intel Xeon).", "def2-TZVPD single points in PySCF, in four functionals in SMD water, and in ωB97M-V also in C-PCM and a vacuum, 15 runs (2 to 21 atoms): 11 to 737 s each on 4 vCPUs (AMD EPYC, Intel Xeon).", "relaxation of the lowest candidates by B3LYP-D4 in C-PCM water, in PySCF, 5 runs (2 to 11 atoms): 12 to 149 s each on 4 vCPUs (AMD EPYC, Intel Xeon).", "vibrations by B3LYP-D4 in C-PCM water, in PySCF, 5 runs (2 to 11 atoms): 7 to 207 s each on 4 vCPUs (AMD EPYC, Intel Xeon).", "search by a learned potential (OrbMol-v2) plus a model of solvation, 3 runs (2 to 8 atoms): 11 to 22 s each on 4 vCPUs (AMD EPYC, Intel Xeon)."]}